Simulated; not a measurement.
{"formula": "GaAlSb2", "space_group": "P-4m2", "property": "a dopant's or impurity's charge states, levels and formation energy", "of": {"defect": "Pt on Al's site"}, "series": ["Guests on Al's site in GaAlSb2 (P-4m2)", "Pt on Al's site in different crystals"], "results": {"r²SCAN+rVV10": {"method": {"name": "r²SCAN+rVV10 supercell at one k-point, searched from several starting structures in PBEsol, corrected for its size, and set against HSE06's band edges, with the energies of the states that are stable or nearly so from a larger supercell of 96 atoms at four k-points", "program": "VASP 6.6.1 for the supercells and the alignment of the band edges, and our DFT code for the host's permittivities, gap in HSE06 and competing phases, with our own scripts for the search, the relaxations and the size correction", "known_error": "As it's run here, against 33 measured levels of 4d and 5d metals on a site (21 in Si or Ge), this method was 0.18 eV off on average, or 14% of the gap (35% at worst), and mostly too high, where guessing mid-gap is 26% off. Any that it didn't find in the gap (5) count as at its edge. That passed our mark. The tests of the method as it's run here weren't blind: the calculation, and our rules for which values count, were refined after results on those cases had been seen, though nothing was fitted to them. Formation energies were checked only for 8 interstitial 3d metals in Si, and were 0.43 eV (16%) from measured ones on average, and mostly too low.", "formation_energies": "They are VASP's, all raised by 0.10 eV, which is our DFT code's difference from it on single points at a charge of 0, each with its own elements. That is because VASP's PAW files here are lighter."}, "values": {"host_band_gap_in_HSE06_eV": 1.09, "stable_charges": [0, -1, -2], "further_charges_may_be_stable": true, "transition_levels": [{"charges": "0/-1", "above_valence_band_eV": null, "below_conduction_band_eV": null}, {"charges": "-1/-2", "above_valence_band_eV": 1.02, "below_conduction_band_eV": 0.08}], "formation_energy_with_fermi_level_at_valence_band_top_eV": {"0": null, "-1": 3.46, "-2": 4.48, "-3": 5.98}, "formation_energy_with_fermi_level_in_mid_gap_eV": null, "growth_for_these_energies": {"favours_the_defect": "most", "chemical_potentials_from_elements_at_0_K_eV": {"Pt": -1.91, "Al": -0.48}, "in_equilibrium_with": ["elemental Sb", "solid AlSb from the Materials Project", "solid Pt₂Al₃ from the Materials Project"]}, "unpaired_electrons": {"0": 1, "-1": null, "-2": 1}}, "bader_charges": {"method": "Bader's partition of r²SCAN+rVV10's density in our DFT code, on VASP's structures and spins, in units of e. They are usually much smaller than formal charges.", "by_the_cell's_charge": {"0": {"guest": -0.78, "atom_that_it_replaces": 1.84, "nearest_neighbours": [{"element": "Sb", "count": 4, "mean_charge": -0.42, "in_the_perfect_crystal": -1.12}]}, "−1": {"guest": -0.83, "atom_that_it_replaces": 1.84, "nearest_neighbours": [{"element": "Sb", "count": 4, "mean_charge": -0.46, "in_the_perfect_crystal": -1.12}]}, "−2": {"guest": -0.87, "atom_that_it_replaces": 1.84, "nearest_neighbours": [{"element": "Sb", "count": 4, "mean_charge": -0.51, "in_the_perfect_crystal": -1.12}]}}}, "second_code": {"method": "Our DFT code repeated the stable states in r²SCAN+rVV10 as single points on VASP's structures and spins, with its own PAW files and its own energies of the elements. It then searched each for a lower electronic state, with the spin free and the atoms held. The structures, the band edges, any change in a larger supercell and any hydrogen-like estimate are taken from the first calculation, so those aren't checked.", "levels_above_valence_band": {"(−1/−2)": {"VASP_eV": 1.02, "dft_eV": 1.02, "difference_as_percent_of_the_gap": 0.4}}, "search_by_charge": {"0": "It found no state more than 0.05 eV lower.", "−1": "It found no state more than 0.05 eV lower.", "−2": "It found no state more than 0.05 eV lower."}}, "g0w0": {"method": "Our DFT code ran G₀W₀ from r²SCAN, without spin–orbit coupling, on the host's own cell, with a k-mesh of 5×5×3, and on the defect's closed shells, with the supercell's 48 sites and one k-point. A closed shell's quasiparticle gives the level with the atoms held, and our own code corrects that for the cell's size, taking its charge as a point. VASP's energy of the relaxation that follows is added where an electron leaves, and subtracted where one arrives. A level that takes several electrons at once is the mean of its steps. These levels weren't converged in the cell's size or checked against measurements, and a d or f level can depend strongly on the functional from which G₀W₀ starts.", "host's_gap_eV": 1.2, "levels": {"(−1/−2)": {"r²SCAN+rVV10's_level_as_percent_of_HSE06's_gap": 93, "G₀W₀'s_level_above_its_valence_band_eV": 1.04, "as_percent_of_its_gap": 86, "steps": [{"from_charge": -1, "to_charge": -2, "G₀W₀'s_level_with_the_atoms_held_eV": 1.18, "r²SCAN+rVV10's_relaxation_energy_eV": 0.08, "change_in_a_larger_supercell_eV": -0.06}]}}}}, "HSE06": {"method": {"name": "HSE06 supercell at one k-point, with the atoms relaxed from where r²SCAN+rVV10 left them after a search in PBEsol, and corrected for its size, with r²SCAN+rVV10's changes of energy in a larger supercell of 96 atoms at four k-points", "program": "Our DFT code, after the semilocal runs in VASP 6.6.1, with our own scripts for the search, the relaxations and the size correction", "known_error": "As it's run here, against 33 measured levels of 4d and 5d metals on a site (21 in Si or Ge), this method was 0.12 eV off on average, or 10% of the gap (32% at worst), and mostly too high, where guessing mid-gap is 26% off. Any that it didn't find in the gap (6) count as at its edge. That passed our mark. The tests of the method as it's run here weren't blind: the calculation, and our rules for which values count, were refined after results on those cases had been seen, though nothing was fitted to them."}, "values": {"host_band_gap_eV": 1.09, "stable_charges": [1, 0, -1, -2], "transition_levels": [{"charges": "+1/0", "above_valence_band_eV": 0.22, "below_conduction_band_eV": 0.88}, {"charges": "0/-1", "above_valence_band_eV": 0.45, "below_conduction_band_eV": 0.65}, {"charges": "-1/-2", "above_valence_band_eV": 0.94, "below_conduction_band_eV": 0.15}], "capture_of_a_carrier": {"check_of_the_relaxation_energy": {"method": "r²SCAN+rVV10 in VASP, on its own structures, corrected for each cell's size", "in_the_first_supercell_at_one_k_point_eV": 0.13, "in_96_atoms_with_four_k_points_eV": 0.15}, "charge_before": 0, "captures": "electron", "zero_phonon_line_eV": 0.65, "relaxation_energy_eV": 0.14, "mean_phonon_energy_meV": 15, "huang_rhys_factor": 9.6, "classical_barrier_to_nonradiative_capture_eV": 0.44, "emission_peak_if_radiative_eV": 0.5, "emission_width_at_300_K_eV": 0.21}}}, "DD-RSH-CAM": {"method": {"name": "DD-RSH-CAM supercell at one k-point, with the atoms relaxed from where r²SCAN+rVV10 left them after a search in PBEsol, and corrected for its size, with r²SCAN+rVV10's changes of energy in a larger supercell of 96 atoms at four k-points", "program": "Our DFT code, after the semilocal runs in VASP 6.6.1, with our own scripts for the search, the relaxations and the size correction", "known_error": "As it's run here, against 31 measured levels of 4d and 5d metals on a site (21 in Si or Ge), this method was 0.17 eV off on average, or 13% of the gap (32% at worst), and mostly too high, where guessing mid-gap is 25% off. Any that it didn't find in the gap (6) count as at its edge. That passed our mark. It gave no value for 2 more. The tests of the method as it's run here weren't blind: the calculation, and our rules for which values count, were refined after results on those cases had been seen, though nothing was fitted to them."}, "values": {"host_band_gap_eV": 1.16, "stable_charges": [0, -1, -2], "further_charges_may_be_stable": true, "transition_levels": [{"charges": "0/-1", "above_valence_band_eV": 0.47}, {"charges": "-1/-2", "above_valence_band_eV": 0.96, "below_conduction_band_eV": 0.2}], "capture_of_a_carrier": {"check_of_the_relaxation_energy": {"method": "r²SCAN+rVV10 in VASP, on its own structures, corrected for each cell's size", "in_the_first_supercell_at_one_k_point_eV": 0.13, "in_96_atoms_with_four_k_points_eV": 0.15}, "charge_before": 0, "captures": "electron", "relaxation_energy_eV": 0.15, "mean_phonon_energy_meV": 15, "huang_rhys_factor": 10.1, "classical_barrier_to_nonradiative_capture_eV": 0.5, "emission_peak_if_radiative_eV": 0.54, "emission_width_at_300_K_eV": 0.21}}}}, "formation_energy_from_the_elements_in_mid_gap": {"about": "The guest comes from its element at 0 K, and any atom that it replaces returns to its own, so no compound limits their chemical potentials. The Fermi level is in the middle of HSE06's gap, and each method has its own lowest charge there. The elements have r²SCAN's structures and magnetic orders in each method, but for weak moments and moves worth under 0.05 eV, and any change that r²SCAN found in a larger supercell is added in each. Unless it's noted otherwise, the r²SCAN and rev-vdW-DF2 values are VASP's, shifted by our DFT code's difference from it on single points in r²SCAN. The HSE06 value comes from the same code and supercells as its levels, with no dispersion forces. The rev-vdW-DF2 value comes from single points in VASP on r²SCAN's structures and spins, at each charge within 0.5 eV of the lowest in r²SCAN. HSE06's and rev-vdW-DF2's formation energies haven't been checked against measurements. HSE06's value rests on elemental Pt, and a hybrid is poorly suited to a metal with partly filled d bands.", "r²SCAN+rVV10": {"no_value": "It isn't settled in this method."}, "HSE06": {"program": "our DFT code", "charge": -1, "energy_eV": 1.29, "by_charge_with_fermi_level_at_valence_band_top_eV": {"+1": 1.18, "0": 1.4, "−1": 1.84, "−2": 2.78}}, "rev-vdW-DF2": {"no_value": "It isn't settled in this method."}}, "explaining_quantities": {"about": "These are for the first supercell, and the charges that came out stable, except those whose energy is only an estimate. Each functional relaxes from the last one's structure, and stops once it's predicted to gain under 8 meV more (16 in r²SCAN, after its first step), so distances may be a few hundredths of an Å off its own minimum, or still the last one's. One k-point can split bonds that should be equal, by as much as 6% for a soft centre in a narrow gap, and so a splitting of that size doesn't show a real distortion. A guest's move off its site may be false too. Orbitals are Kohn–Sham ones at the supercell's one k-point, which misses the band edges, and count from that functional's own valence-band top with no correction for the cell's charge, so they aren't transition levels. The nearest atoms needn't all be bonded.", "host_band_edges_on_r²SCAN+rVV10's_structure_with_the_mean_potentials_aligned": {"r²SCAN+rVV10": {"valence_band_top_eV": 0.0, "conduction_band_bottom_eV": 0.73}, "HSE06": {"valence_band_top_eV": -0.23, "conduction_band_bottom_eV": 0.86}}, "host_static_permittivity_in_r²SCAN_principal_values": [13.6, 13.6, 13.6], "r²SCAN+rVV10": {"moments_and_shares": "within VASP's atomic spheres", "nearest_atoms_of_the_replaced_atom_Å": {"Sb": [2.66, 2.66, 2.66, 2.66]}, "by_charge": {"0": {"is_settled": false, "nearest_atoms_Å": {"Sb": [2.57, 2.57, 2.58, 2.59]}, "guest_off_its_site_Å": 0.12, "largest_move_of_a_host_atom_Å": 0.16, "the_cell's_moment_μB": 1, "moment_on_the_guest_μB": 0.24, "highest_filled_orbital": {"eV": 0.15, "percent_on_the_guest": 32}, "lowest_empty_orbital": {"eV": 0.41, "percent_on_the_guest": 37}}, "-1": {"is_settled": false, "nearest_atoms_Å": {"Sb": [2.57, 2.57, 2.58, 2.58]}, "guest_off_its_site_Å": 0.08, "largest_move_of_a_host_atom_Å": 0.2, "the_cell's_moment_μB": 0, "highest_filled_orbital": {"eV": 0.27, "percent_on_the_guest": 37}, "lowest_empty_orbital": {"eV": 0.62, "percent_on_the_guest": 32}}, "-2": {"nearest_atoms_Å": {"Sb": [2.57, 2.57, 2.57, 2.57]}, "guest_off_its_site_Å": 0.07, "largest_move_of_a_host_atom_Å": 0.15, "the_cell's_moment_μB": 1, "moment_on_the_guest_μB": 0.23, "highest_filled_orbital": {"eV": 0.51, "percent_on_the_guest": 31}, "lowest_empty_orbital": {"eV": 0.86, "percent_on_the_guest": 37}}}}, "HSE06": {"moments_and_shares": "Hirshfeld's and Voronoi's, in our DFT code", "nearest_atoms_of_the_replaced_atom_Å": {"Sb": [2.65, 2.65, 2.66, 2.66]}, "by_charge": {"+1": {"nearest_atoms_Å": {"Sb": [2.57, 2.57, 2.6, 2.61]}, "guest_off_its_site_Å": 0.16, "largest_move_of_a_host_atom_Å": 0.24, "the_cell's_moment_μB": 0, "highest_filled_orbital": {"eV": -0.29, "percent_on_the_guest": 16}, "lowest_empty_orbital": {"eV": 0.6, "percent_on_the_guest": 19}}, "0": {"nearest_atoms_Å": {"Sb": [2.57, 2.58, 2.58, 2.59]}, "guest_off_its_site_Å": 0.14, "largest_move_of_a_host_atom_Å": 0.17, "the_cell's_moment_μB": 1, "moment_on_the_guest_μB": 0.3, "highest_filled_orbital": {"eV": 0.12, "percent_on_the_guest": 19}, "lowest_empty_orbital": {"percent_on_the_guest": 20}}, "-1": {"nearest_atoms_Å": {"Sb": [2.57, 2.57, 2.58, 2.59]}, "guest_off_its_site_Å": 0.08, "largest_move_of_a_host_atom_Å": 0.22, "the_cell's_moment_μB": 0, "highest_filled_orbital": {"eV": 0.2, "percent_on_the_guest": 21}, "lowest_empty_orbital": {"eV": 0.93, "percent_on_the_guest": 23}}, "-2": {"nearest_atoms_Å": {"Sb": [2.57, 2.57, 2.57, 2.58]}, "guest_off_its_site_Å": 0.07, "largest_move_of_a_host_atom_Å": 0.16, "the_cell's_moment_μB": 1, "moment_on_the_guest_μB": 0.31, "highest_filled_orbital": {"eV": 0.49, "percent_on_the_guest": 19}, "lowest_empty_orbital": {"eV": 1.2, "percent_on_the_guest": 27}}}}, "DD-RSH-CAM": {"moments_and_shares": "Hirshfeld's and Voronoi's, in our DFT code", "nearest_atoms_of_the_replaced_atom_Å": {"Sb": [2.65, 2.65, 2.65, 2.65]}, "by_charge": {"+1": {"is_settled": false, "nearest_atoms_Å": {"Sb": [2.56, 2.57, 2.59, 2.6]}, "guest_off_its_site_Å": 0.17, "largest_move_of_a_host_atom_Å": 0.25, "the_cell's_moment_μB": 0, "highest_filled_orbital": {"eV": -0.29, "percent_on_the_guest": 14}, "lowest_empty_orbital": {"eV": 0.66, "percent_on_the_guest": 17}}, "0": {"nearest_atoms_Å": {"Sb": [2.57, 2.57, 2.58, 2.58]}, "guest_off_its_site_Å": 0.13, "largest_move_of_a_host_atom_Å": 0.17, "the_cell's_moment_μB": 1, "moment_on_the_guest_μB": 0.3, "highest_filled_orbital": {"eV": 0.12, "percent_on_the_guest": 17}, "lowest_empty_orbital": {"eV": 0.74, "percent_on_the_guest": 18}}, "-1": {"nearest_atoms_Å": {"Sb": [2.56, 2.56, 2.58, 2.58]}, "guest_off_its_site_Å": 0.07, "largest_move_of_a_host_atom_Å": 0.22, "the_cell's_moment_μB": 0, "highest_filled_orbital": {"eV": 0.19, "percent_on_the_guest": 19}, "lowest_empty_orbital": {"eV": 0.97, "percent_on_the_guest": 22}}, "-2": {"nearest_atoms_Å": {"Sb": [2.57, 2.57, 2.57, 2.58]}, "guest_off_its_site_Å": 0.07, "largest_move_of_a_host_atom_Å": 0.16, "the_cell's_moment_μB": 1, "moment_on_the_guest_μB": 0.31, "highest_filled_orbital": {"eV": 0.48, "percent_on_the_guest": 17}, "lowest_empty_orbital": {"eV": 1.24, "percent_on_the_guest": 26}}}}}, "structure": {"host": {"relaxed_in": "r²SCAN+rVV10", "relaxed_by": "our DFT code", "cell": {"a": 4.338, "c": 6.129}, "sites": [["Ga", "1a", 0, 0, 0], ["Al", "1c", 0.5, 0.5, 0.5], ["Sb", "2g", 0, 0.5, 0.2487]], "starting_structure": "an ordered model of a disordered alloy, made by putting other elements into a structure from the Materials Project or the Crystallography Open Database and relaxing it with the learned potential PET-OMat"}, "defect_in_r²SCAN+rVV10": {"supercell_vectors_Å": [[-4.338, -8.677, -6.129], [4.338, -8.677, 6.129], [-8.677, 4.338, 6.129]], "the_16_nearest_atoms_from_the_guest_by_charge_Å": {"0, not settled": [["Sb", -2.2, 0.02, -1.33], ["Sb", 2.23, 0.02, -1.29], ["Sb", 0.02, 2.03, 1.6], ["Sb", 0.03, -2.02, 1.62], ["Ga", 2.19, -2.12, -2.89], ["Ga", -2.16, -2.13, -2.92], ["Ga", 2.21, 2.15, -2.9], ["Ga", -2.18, 2.15, -2.93], ["Al", 0.03, -4.27, 0.09], ["Al", -0.01, 4.29, 0.09], ["Ga", -2.13, 2.14, 3.15], ["Ga", -2.13, -2.15, 3.16], ["Ga", 2.17, 2.15, 3.14], ["Ga", 2.17, -2.15, 3.16], ["Al", -4.41, 0.01, 0.11], ["Al", 4.46, 0.0, 0.11]], "-1, not settled": [["Sb", 0.04, -1.99, 1.63], ["Sb", 0.0, 1.98, 1.64], ["Sb", -2.13, -0.01, -1.45], ["Sb", 2.15, -0.04, -1.42], ["Al", 0.0, 4.19, 0.05], ["Al", 0.03, -4.21, 0.05], ["Ga", 2.21, 2.08, -3.0], ["Ga", -2.16, -2.14, -3.02], ["Ga", -2.19, 2.11, -3.02], ["Al", -4.31, -0.03, 0.02], ["Ga", 2.25, -2.14, -3.02], ["Al", 4.35, 0.0, 0.03], ["Ga", -2.11, -2.17, 3.15], ["Ga", 2.16, 2.17, 3.14], ["Ga", -2.13, 2.17, 3.17], ["Ga", 2.17, -2.18, 3.15]], "-2": [["Sb", -2.12, -0.01, -1.45], ["Sb", 0.0, -2.02, 1.59], ["Sb", 0.0, 2.02, 1.59], ["Sb", 2.13, 0.0, -1.44], ["Al", -0.02, 4.23, 0.08], ["Al", 0.01, -4.24, 0.09], ["Ga", 2.2, 2.11, -3.0], ["Ga", -2.21, 2.11, -3.0], ["Ga", -2.2, -2.13, -3.0], ["Ga", 2.23, -2.12, -3.0], ["Al", -4.32, -0.01, 0.0], ["Al", 4.33, 0.02, 0.02], ["Ga", -2.12, 2.19, 3.13], ["Ga", -2.12, -2.18, 3.13], ["Ga", 2.12, -2.19, 3.13], ["Ga", 2.12, 2.21, 3.13]]}}}, "notes": {"on all the methods": ["Charges from +3 to −3 were calculated, in a supercell of 48 atoms whose images lie 11.5 Å apart. There, at one mean-value k-point, away from Γ, VASP relaxed 50 defect structures with PBEsol, and then, with r²SCAN+rVV10, the best at each charge that the defect held. A relaxation stops, often at its first step in the second functional, once it is predicted to gain under 4 meV more in the first or 8 meV in the second (16 after its first step), and that gain is counted. One that runs out of steps may have up to 50 meV left. The size correction (after Kumagai and Oba) uses a static permittivity of 13.6. Of the structures in PBEsol, 24 began from random distortions, at charges of +2, +1, 0, −1, −2 and −3. Where PBEsol left other forms near the best there, the lowest few were relaxed in r²SCAN+rVV10 too. That stage found no clearly lower state that is counted. Since the first supercell's size can decide between close structures, one more of them, at a charge of 0, was relaxed in r²SCAN+rVV10 in a larger one too. No clearly lower state came of that.", "Only the nearest neighbours are listed, so longer bonds may be left out.", "Every value leaves out spin–orbit coupling, which in r²SCAN+rVV10 narrows the host's gap by 0.21 eV (28%). It is strong in the 5d shell of Pt, so any level or spin that involves that shell is less sure.", "The host was relaxed with its symmetry kept. On a coarser k-mesh that both codes took, VASP's gap with the supercell's PAW files differs from our DFT code's in HSE06 by +0.032 eV (+2.9%), and in DD-RSH-CAM by +0.132 eV (+11.2%). The conduction-band bottom is set by our DFT code's gap, so depths below it from VASP's cells would change by as much against VASP's own.", "DD-RSH-CAM's share of exact exchange comes from the electronic permittivity in r²SCAN, and wasn't made self-consistent. Fitted to the screening in the random-phase approximation on r²SCAN's bands, its inverse range is 1.15 Å⁻¹.", "The search can still miss a lower structure. In 91 settled defects of a random sample, twelve further random starting structures at each charge that they held lowered the least energy at some Fermi level by over 0.1 eV in 11, in r²SCAN's first supercell. The median of those falls was 0.4 eV (17% of the gap), and the largest 1.9 eV. Counting unstable charges too, 27 of 424 states fell by over 0.1 eV. This record's values include no such further random structures.", "To scale any error here, 0.1 eV is 9.1% of this crystal's gap in HSE06. The tests and other runs of ours that the methods' notes cite mostly used earlier builds of the programs."], "on r²SCAN+rVV10": ["Aligned by the mean electrostatic potential, HSE06's valence-band top lies 0.23 eV below r²SCAN+rVV10's, and its conduction-band bottom 0.13 eV above r²SCAN+rVV10's, whose gap is 0.73 eV with the supercell's settings. Unless it is said below, a deep level stays put while those edges move, so its depth changes by that edge's shift.", "With r²SCAN+rVV10, VASP also relaxed the states that are stable or nearly so in a larger supercell, of 96 atoms whose images lie 15.0 Å apart, and corrected them likewise. That changed their energies by +0.19 eV at +2, +0.28 eV at +1, +0.23 eV at 0, +0.14 eV at −1 and +0.09 eV at −2. In that cell they and the perfect crystal were last relaxed with four k-points in place of one, which by itself changed their energies by up to 0.17 eV, except that a state with a trapped or a widely spread carrier kept one, and takes that change from a state without it. The results include those changes, while the structures and the relaxation that follows a capture are the first cell's. Any other charge takes the change of the nearest one that was repeated. Counting from the valence-band top, the first cell alone gave (0/−1) at 0.64 eV; (−1/−2) at 1.07 eV. Not all of that is settled. A still larger cell might move the formation energy by up to as much again, either way.", "It isn't clear whether one of its orbitals shifts with a band edge from r²SCAN to HSE06, which leaves its donor level (between 0.78 and 1.09 eV below the conduction-band bottom) and its acceptor level (between 0.10 and 0.56 eV above the valence-band top) unsettled.", "At a charge of 0, with one unpaired electron and 41% of the atoms' spin on one Pt, it has 4 Sb at 2.58 Å, where Al had 4 Sb at 2.66 Å. At a charge of −1, it has 4 Sb at 2.57 Å, where Al had 4 Sb at 2.66 Å. At a charge of −2, with one unpaired electron and 39% of the atoms' spin on one Pt, it has 4 Sb at 2.57 Å, where Al had 4 Sb at 2.66 Å.", "These energies put the crystal 4 meV per atom above its competing phases of other formulas, which is within the functional's error, so it is taken as level with them, which narrows the chemical potentials' range or fixes them.", "At a charge of −1 the defect can capture a hole from the valence-band top, which frees 0.56 eV. Its luminescence isn't settled, since its level (0/−1) turns on whether one of its orbitals moves with a band edge, which is in doubt, so these numbers are only for information. The atoms then move, by 3.8 amu^½ Å in mass-weighted distance, and give 0.08 eV to phonons, so the emission peaks at 0.48 eV. They relax too little within the cell for the phonons' energy to be told from noise, but by a classical estimate the band is 0.15 eV wide at half its height at 300 K. As it came, that energy is 18 meV, for a Huang–Rhys factor of 4.7, which is only for information. The two states' parabolas cross 0.69 eV up, which is the classical barrier to capture without light. Any error in HSE06's gap passes into these energies.", "Where Pt has a partly filled d or f shell, its levels are less sure, since r²SCAN misplaces such a shell. The spin isn't settled, since in the first supercell, with two unpaired electrons the charge of −1 lies only about 0.07 eV higher than with none. That near the conduction-band bottom, and at so high a charge, (−1/−2) may not lie in the gap at all, given the error of the correction for the cell's size.", "These numbers aren't settled, and are only for information. With the Fermi level at the valence-band top, the formation energy came out at 3.45 eV at a charge of +3, 3.07 eV at +2, 3.05 eV at +1 and 2.90 eV at 0. Counted from the valence-band top, the runs put the level (0/−1) at 0.56 eV. In mid-gap the formation energy came out at 2.90 eV.", "At a charge of −3, where it isn't stable, the last carriers may be the band's own, which only so small a cell holds near the defect. The level (−1/−2) lies inside r²SCAN's own conduction band, and would leave the gap if it moved with that edge to HSE06's.", "The chemical potentials rest on energies at 0 K in r²SCAN+rVV10, by our DFT code, of the elements, the host and any competing phases, each relaxed within its symmetry and searched for lower magnetic states in small cells. Those phases were picked from lists of known and predicted crystals by earlier calculations and learned potentials' estimates, so one may have been missed. Unmeasured cells that seem to be only the host with a little of the guest weren't counted."], "on HSE06": ["Our DFT code then relaxed the perfect cell and ten of the defect's structures in HSE06, on the same lattice but without dispersion forces. The perfect cell's atoms moved by up to 0.01 Å, which gained 0.00 eV, and the defect's structures were given the same moves beforehand. The valence-band top and the gap of 1.09 eV are HSE06's by our DFT code for the crystal's own cell, whose atoms were relaxed likewise, but on a k-mesh and with its symmetry kept. That hardly changed the gap.", "The study in r²SCAN doesn't give +1 as a stable charge. In the hybrid, our test of the orbitals doesn't show the last carriers there to be the band's own. They may still lie largely on the host's atoms, so that charge is less sure.", "At each structure's end our DFT code searched for a lower electronic state, with the net spin free. The atoms were held in that search, so it can miss a state that is lower only once they have moved. For the states that count it found none more than 0.03 eV lower.", "With r²SCAN+rVV10, VASP also relaxed the states that are stable or nearly so in a larger supercell, of 96 atoms whose images lie 15.0 Å apart, and corrected them likewise. That changed their energies by +0.19 eV at +2, +0.28 eV at +1, +0.23 eV at 0, +0.14 eV at −1 and +0.09 eV at −2. In that cell they and the perfect crystal were last relaxed with four k-points in place of one, which by itself changed their energies by up to 0.17 eV, except that a state with a trapped or a widely spread carrier kept one, and takes that change from a state without it. HSE06 wasn't run in that cell, and its energies at those charges are given the same changes. Any other charge takes the change of the nearest one that was repeated.", "As the Fermi level rises through the gap, the defect's charge goes from +1 to 0, then −1, then −2. (+1/0) lies 0.22 eV above the valence-band top and 0.88 eV below the conduction-band bottom. (0/−1) lies 0.45 eV above the valence-band top and 0.65 eV below the conduction-band bottom. (−1/−2) lies 0.94 eV above the valence-band top and 0.15 eV below the conduction-band bottom.", "Counting from the valence-band top, the study from r²SCAN+rVV10's energies, in the same gap, has (0/−1) at 0.56 eV; (−1/−2) at 1.02 eV. Not all of that study's levels are settled.", "At a charge of +1, it has 4 Sb at 2.57 to 2.61 Å, where Al had 4 Sb at 2.66 Å. At a charge of 0, with one unpaired electron, it has 4 Sb at 2.58 Å, where Al had 4 Sb at 2.66 Å. At a charge of −1, it has 4 Sb at 2.58 Å, where Al had 4 Sb at 2.66 Å. At a charge of −2, with one unpaired electron and 58% of the atoms' spin on one Pt and two Sb, it has 4 Sb at 2.57 Å, where Al had 4 Sb at 2.66 Å.", "The defect's own relaxation in HSE06 gained 0.02 eV at +3, 0.01 eV at +2, 0.02 eV at +1, 0.00 eV at 0, 0.01 eV at −1, 0.00 eV at −2 and 0.01 eV at −3.", "At a charge of 0 the defect can capture an electron from the conduction-band bottom, which frees 0.65 eV. The atoms then move, by 4.0 amu^½ Å in mass-weighted distance, and give 0.14 eV to phonons, so the emission peaks at 0.50 eV. By the forces that set off that motion, the phonons' mean energy is 15 meV, and so the Huang–Rhys factor is 9.6. That makes the band 0.11 eV wide at half its height in the cold, and 0.21 eV at 300 K. The two states' parabolas cross 0.44 eV up, which is the classical barrier to capture without light. Any error in HSE06's gap passes into these energies. Stiff modes rule the phonons' mean energy, so the Huang–Rhys factor is a lower bound. This isn't the light of a transition within Pt's own d or f shells, which wasn't calculated. This hybrid's light, as it's calculated here, wasn't checked against measurement.", "Where Pt has a partly filled d or f shell, its levels are less sure, since its starting structures and spins come from semilocal functionals, and a hybrid too can misplace such a shell. That near the conduction-band bottom, and at so high a charge, (−1/−2) may not lie in the gap at all, given the error of the correction for the cell's size.", "The charge 0 is stable by only 0.12 eV, which is within this method's error, so it may not be stable at all."], "on DD-RSH-CAM": ["Our DFT code then relaxed the perfect cell and ten of the defect's structures in DD-RSH-CAM, on the same lattice but without dispersion forces. The perfect cell's atoms moved by up to 0.02 Å, which gained 0.02 eV, and the defect's structures were given the same moves beforehand. The valence-band top and the gap of 1.16 eV are DD-RSH-CAM's by our DFT code for the crystal's own cell, whose atoms were relaxed likewise, but on a k-mesh and with its symmetry kept. That narrowed the gap by 0.01 eV. DD-RSH-CAM's share of exact exchange falls from 100% at short range to 8% at long range, which is the inverse of the crystal's electronic permittivity, and is half way between at 0.4 Å.", "A carrier is widely spread in the hybrid. In so small a cell such a hole's exchange with itself and the size correction tend to make its level too deep, and it may really be shallow. The levels beside a charge of +1 aren't settled.", "A charge of +1 isn't counted, since its last carriers are probably the band's own, which only so small a cell holds near the defect.", "At each structure's end our DFT code searched for a lower electronic state, with the net spin free. The atoms were held in that search, so it can miss a state that is lower only once they have moved. For the states that count it found none more than 0.03 eV lower.", "With r²SCAN+rVV10, VASP also relaxed the states that are stable or nearly so in a larger supercell, of 96 atoms whose images lie 15.0 Å apart, and corrected them likewise. That changed their energies by +0.19 eV at +2, +0.28 eV at +1, +0.23 eV at 0, +0.14 eV at −1 and +0.09 eV at −2. In that cell they and the perfect crystal were last relaxed with four k-points in place of one, which by itself changed their energies by up to 0.17 eV, except that a state with a trapped or a widely spread carrier kept one, and takes that change from a state without it. DD-RSH-CAM wasn't run in that cell, and its energies at those charges are given the same changes. Any other charge takes the change of the nearest one that was repeated.", "As the Fermi level rises through the gap, the defect's charge seems to go from +1 to 0, then −1, then −2. (+1/0) isn't settled, and came out 0.26 eV above the valence-band top and 0.90 eV below the conduction-band bottom. (0/−1) lies 0.47 eV above the valence-band top and 0.69 eV below the conduction-band bottom. (−1/−2) lies 0.96 eV above the valence-band top and 0.20 eV below the conduction-band bottom.", "Counting from the valence-band top, the study from r²SCAN+rVV10's energies, in HSE06's gap of 1.1 eV, has (0/−1) at 0.56 eV; (−1/−2) at 1.02 eV. That puts (0/−1) 0.53 eV and (−1/−2) 0.08 eV below HSE06's conduction-band bottom. Not all of that study's levels are settled.", "At a charge of +1, it has 4 Sb at 2.56 to 2.60 Å, where Al had 4 Sb at 2.65 Å. At a charge of 0, with one unpaired electron and 30% of the atoms' spin on one Pt, it has 4 Sb at 2.58 Å, where Al had 4 Sb at 2.65 Å. At a charge of −1, it has 4 Sb at 2.57 Å, where Al had 4 Sb at 2.65 Å. At a charge of −2, with one unpaired electron and 58% of the atoms' spin on one Pt and two Sb, it has 4 Sb at 2.57 Å, where Al had 4 Sb at 2.65 Å.", "The defect's own relaxation in DD-RSH-CAM gained 0.02 eV at +3, 0.00 eV at +2, 0.01 eV at +1, 0.01 eV at 0, 0.01 eV at −1, 0.01 eV at −2 and 0.01 eV at −3. At a charge of +1 a carrier has a wide orbital, which in so small a cell gains up to 0.14 eV too much by exchange with itself, so it may be bound that much less.", "At a charge of 0 the defect can capture an electron from the conduction-band bottom, which frees 0.69 eV. The atoms then move, by 4.3 amu^½ Å in mass-weighted distance, and give 0.15 eV to phonons, so the emission peaks at 0.54 eV. By the forces that set off that motion, the phonons' mean energy is 15 meV, and so the Huang–Rhys factor is 10. That makes the band 0.11 eV wide at half its height in the cold, and 0.21 eV at 300 K. The two states' parabolas cross 0.50 eV up, which is the classical barrier to capture without light. Any error in DD-RSH-CAM's gap passes into these energies. Stiff modes rule the phonons' mean energy, so the Huang–Rhys factor is a lower bound. This isn't the light of a transition within Pt's own d or f shells, which wasn't calculated. This hybrid's light, as it's calculated here, wasn't checked against measurement.", "Where Pt has a partly filled d or f shell, its levels are less sure, since its starting structures and spins come from semilocal functionals, and a hybrid too can misplace such a shell. That near the conduction-band bottom, and at so high a charge, (−1/−2) may not lie in the gap at all, given the error of the correction for the cell's size."]}, "run_times": ["HSE06 single point, with a search for lower states, in our DFT code, 2 runs (48 atoms): 100 to 322 s each on 8 vCPUs (AMD EPYC, Intel Xeon).", "HSE06 relaxation, with a search for lower states, in our DFT code, 11 runs (48 atoms): 96 to 4,409 s each on 8 vCPUs (AMD EPYC, Intel Xeon).", "HSE06 band edges of the host in our DFT code, 2 runs (4 atoms): 9 to 13 s each on 16 vCPUs (AMD EPYC, Intel Xeon).", "HSE06 relaxation of the host's own cell in our DFT code (4 atoms): 20 s on 8 vCPUs (Intel Xeon).", "DD-RSH-CAM single point, with a search for lower states, in our DFT code, 2 runs (48 atoms): 110 to 326 s each on 8 vCPUs (AMD EPYC, Intel Xeon).", "DD-RSH-CAM relaxation, with a search for lower states, in our DFT code, 11 runs (48 atoms): 146 to 5,879 s each on 8 vCPUs (AMD EPYC, Intel Xeon).", "DD-RSH-CAM band edges of the host in our DFT code, 2 runs (4 atoms): 12 s each on 16 vCPUs (AMD EPYC).", "DD-RSH-CAM relaxation of the host's own cell in our DFT code (4 atoms): 11 s on 8 vCPUs (AMD EPYC).", "HSE06 single point of a reference in our DFT code, 2 runs (1 atoms): 9 s each on 8 vCPUs (AMD EPYC).", "r²SCAN+rVV10 single point, with a search for lower states, in our DFT code, 4 runs (48 atoms): 67 to 143 s each on 8 vCPUs (AMD EPYC, Intel Xeon).", "r²SCAN+rVV10 single point of a reference in our DFT code, 2 runs (1 atoms): 4 to 13 s each on 8 vCPUs (AMD EPYC, Intel Xeon).", "G₀W₀ of the host in our DFT code (4 atoms): 17 s on 16 vCPUs (AMD EPYC).", "G₀W₀ of a doped supercell in our DFT code (48 atoms): 90 s on 16 vCPUs (AMD EPYC)."]}